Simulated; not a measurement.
{"formula": "KGdBeSe3", "space_group": "Cmcm", "property": "Bader charges", "method": {"name": "r²SCAN+rVV10, with Bader's analysis of the density", "program": "our DFT code", "known_error": "In our tests on over 100 crystals, our DFT code's and VASP's mean charges of an element differed by 0.01 e in the median, and by about 0.3 e at most, in perchlorates, where our DFT code's match a calculation with all the electrons."}, "notes": ["A Bader charge is not an oxidation state: in a salt it's usually smaller, and in an alloy it also counts how the atoms share the space.", "Our own script averages the atoms' charges, and gives any maximum of the density on a bond between two like atoms of a non-metal or metalloid to those atoms.", "The remaining notes are on the crystal's structure and ground state.", "The gap in r²SCAN+rVV10 is typically 20 to 30% too narrow, by our tests.", "r²SCAN+rVV10 can choose the wrong magnetic order, or give one to a crystal that really has none."], "values": {"mean_charges_e": {"K": 0.82, "Gd": 1.85, "Be": 1.62, "Se": -1.43}, "mean_basin_volumes_Å3": {"K": 21.5, "Gd": 16.9, "Be": 2.7, "Se": 38.6}}, "structure": {"cell": {"a": 4.033, "b": 14.273, "c": 10.896}, "sites": [["K", "4c", 0, 0.2587, 0.25], ["Gd", "4a", 0, 0, 0], ["Be", "4c", 0, 0.542, 0.25], ["Se", "4c", 0, 0.9426, 0.25], ["Se", "8f", 0, 0.3723, 0.5799]], "relaxed_in": "r²SCAN+rVV10", "starting_structure": "a calculated one from the Open Quantum Materials Database"}, "ground_state": {"method": "r²SCAN+rVV10", "program": "our DFT code", "energy_above_hull_meV_per_atom": 62, "magnetic_order": "antiferromagnetic"}, "run_times": {"this_property": ["Our DFT code, r²SCAN+rVV10 single point with Bader charges (24 atoms, 72 k-points, spin-polarised): 1.7 min on 16 vCPUs (Intel Xeon)."]}}